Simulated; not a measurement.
{"formula": "Mn2Al3Si3O11(OH)3", "space_group": "P2_1/m", "property": "relaxed structure and ground state", "method": {"name": "AM05", "program": "VASP 6.6.1", "in_general": "The crystal is relaxed with density functional theory in VASP, a plane-wave PAW code, using AM05, a GGA functional, with spin. DFT starts from a learned potential's guess (PET-MAD or PET-OMat) where that lies near the starting structure, and from the starting structure too where the guess goes far. A few collinear magnetic orders are tried wherever a moment survives, and the relaxation keeps the starting symmetry unless such an order lowers it. All this is at 0 K, for perfectly ordered crystals, without zero-point energy, spin–orbit coupling, a Hubbard U or long-range dispersion forces. VASP gives the energies, forces and stresses, and our own optimiser moves the atoms and the cell, with the stress corrected for the finite cutoff.", "caveats": ["This is ideal sursassite. The mineral also holds some Ca, Mg and Fe."]}, "values": {"volume_Å3_per_atom": 9.12, "density_g_per_cm3": 3.66, "band_gap_eV": 2.3, "least_direct_gap_eV": 2.3, "magnetic_order": "antiferromagnetic", "net_spin_moment_μB_per_formula_unit": 0.0, "largest_atomic_spin_moment_μB": 4.13}, "structure": {"cell": {"a": 8.679, "b": 5.763, "c": 9.664, "beta": 109.42}, "sites": [["Mn", "2e", 0.2506, 0.25, 0.3288], ["Mn", "2e", 0.3323, 0.25, 0.6888], ["Al", "2a", 0, 0, 0], ["Al", "2b", 0.5, 0, 0], ["Al", "2c", 0, 0, 0.5], ["H", "2e", 0.0572, 0.25, 0.7374], ["H", "2e", 0.2112, 0.25, 0.9719], ["H", "2e", 0.4484, 0.25, 0.1793], ["Si", "2e", 0.6564, 0.25, 0.4865], ["Si", "2e", 0.7068, 0.25, 0.8049], ["Si", "2e", 0.8067, 0.25, 0.1941], ["O", "2e", 0.0595, 0.25, 0.6328], ["O", "2e", 0.0892, 0.25, 0.9235], ["O", "2e", 0.4113, 0.25, 0.0669], ["O", "2e", 0.4919, 0.25, 0.3473], ["O", "2e", 0.571, 0.25, 0.8922], ["O", "2e", 0.5891, 0.25, 0.6299], ["O", "2e", 0.9104, 0.25, 0.08], ["O", "2e", 0.9503, 0.25, 0.3607], ["O", "4f", 0.185, 0.5145, 0.1704], ["O", "4f", 0.2288, 0.512, 0.5012], ["O", "4f", 0.3091, 0.5211, 0.8314]], "relaxed_in": "AM05", "starting_structure": "a measured one from the Crystallography Open Database", "before_relaxation": {"space_group": "P2_1/m", "cell": {"a": 8.709, "b": 5.794, "c": 9.779, "beta": 108.95}, "sites": [["Mn", "2e", 0.2283, 0.25, 0.3252], ["Mn", "2e", 0.33, 0.25, 0.6869], ["Al", "2a", 0, 0, 0], ["Al", "2b", 0.5, 0, 0], ["Al", "2c", 0, 0, 0.5], ["H", "2e", 0.06, 0.25, 0.731], ["H", "2e", 0.2068, 0.25, 0.966], ["H", "2e", 0.44, 0.25, 0.176], ["Si", "2e", 0.6545, 0.25, 0.4941], ["Si", "2e", 0.7065, 0.25, 0.8067], ["Si", "2e", 0.8072, 0.25, 0.1917], ["O", "2e", 0.0627, 0.25, 0.631], ["O", "2e", 0.0879, 0.25, 0.9272], ["O", "2e", 0.4152, 0.25, 0.0706], ["O", "2e", 0.4888, 0.25, 0.3565], ["O", "2e", 0.5714, 0.25, 0.8935], ["O", "2e", 0.5893, 0.25, 0.6366], ["O", "2e", 0.9141, 0.25, 0.0807], ["O", "2e", 0.9487, 0.25, 0.3515], ["O", "4f", 0.1858, 0.5177, 0.1668], ["O", "4f", 0.2399, 0.5132, 0.4995], ["O", "4f", 0.3093, 0.5246, 0.837]]}}, "measured": ["The calculation began from the structure of COD 9013690 (Nagashima et al., American Mineralogist, 2009, doi:10.2138/am.2009.3223)."], "notes_on_the_results": {"notes": ["Relaxed Mn₂Al₃Si₃O₁₁(OH)₃: space group P2_1/m, 50 atoms in the primitive cell, 9.12 Å³ per atom, 3.66 g/cm³", "Neighbours: Mn1 has 6 O (5 at 2.04 to 2.30 and 1 at 2.72 Å) [MnO₆ octahedron, uneven bonds, angles 67 to 105°; 3 more O at 3.13 to 3.17 Å]. Mn2 has 7 O at 2.14 to 2.48 Å. Al1 and Al2 have 6 O at 1.85 to 1.99 Å [AlO₆ octahedron, angles 82 to 98°]. Al3 has 6 O (2 at 1.88, 2 at 1.92 and 2 at 1.98 Å) [AlO₆ octahedron, angles 81 to 99°]. H1, H2 and H3 have 1 O at 1.00 to 1.03 Å, and face 1 O at 1.54 to 1.73 Å (O–H···O 170 to 176°). Si1, Si2 and Si3 have 4 O at 1.60 to 1.68 Å [SiO₄ tetrahedron, angles 103 to 114°]. O1 has 1 H at 1.02 Å, 2 Al at 1.88 Å (Al–O–Al 100°) and 1 Mn at 2.25 Å. O2 and O3 have 1 H at 1.00 to 1.03 Å and 2 Al at 1.85 to 1.90 Å (Al–O–Al 99 to 102°). O4 has 1 H at 1.54 Å on another atom, 1 Si at 1.60 Å and 1 Mn at 2.04 Å (Si–O–Mn 132°). O5 has 1 Si at 1.66 Å, 2 Al at 1.99 Å and 1 Mn at 2.33 Å. O6 has 2 Si at 1.66 and 1.67 Å (125° apart) and 1 Mn at 2.48 Å. O7 has 1 Si at 1.64 Å and 2 Al at 1.92 Å. O8 has 1 Si at 1.68 Å, 2 Al at 1.92 Å and 1 Mn at 2.72 Å. O9 and O11 have 1 Si at 1.62 to 1.63 Å, 1 Al at 1.88 to 1.90 Å and 1 Mn at 2.10 to 2.14 Å. O10 has 1 Si at 1.68 Å, 1 Al at 1.98 Å (Si–O–Al 127°) and 2 Mn at 2.30 Å. The shortest Al–Al distance is 2.88 Å, Si–Si 2.96 Å, Al–Si 2.99 Å, Mn–Si 3.07 Å, Mn–Al 3.20 Å and Mn–Mn 3.31 Å.", "Elemental O couldn't be calculated in AM05, so there is no formation energy.", "Magnetism: antiferromagnetic, with no net moment. Spins are opposed in all of the Mn1–Mn2 pairs at 3.31 Å and in none at 4.67 Å. The spins form alternating (001) layers, 3.3 to 5.8 Å apart. The moments within atomic spheres, whose radii are about 0.4 of each atom's shortest bond and so grow with it, are Mn1 ±4.02, Mn2 ±4.13, O4 ±0.04, O9 ±0.03, O11 ±0.03 μB. A doubled cell would be over our limit of 80 atoms, so spins that are one cell apart were parallel in every start.", "This is the lowest state found from four collinear starts. On the structure relaxed from parallel spins, rougher runs with fewer k-points give the states these energies in meV per Mn, by the share of Mn1–Mn2 pairs that are opposed: this order (all at 3.31 Å and none at 4.67 Å), −8.6; all at 3.31 Å and all at 4.67 Å, −6.7; none at 3.31 Å and all at 4.67 Å, −4.2; parallel, 0. With the full k-points, and relaxed only where that promised a gain, this state lies 8.6 meV per Mn below parallel spins. Relaxing this order promised next to no gain, so its structure is the one to which the parallel start relaxed.", "Band gap (AM05): 2.30 eV, direct, at the zone-boundary point k = (0.5, 0, 0). The conduction bands are as low at the zone-boundary point k = (0, 0, 0.5), to within 0.01 eV. Here k is in the reciprocal axes of the conventional cell."]}, "run_times": {"this_calculation": ["The learned potential PET-OMat, first guess at the structure, which DFT may not use (50 atoms): 17 s on 4 vCPUs (AMD EPYC).", "VASP, AM05 single point, 8 runs (50 atoms, spin-polarised): from 1.7 min (12 k-points, light settings) to 13 min (48 k-points) on 32 vCPUs, summing to 48 min.", "The learned potential PET-OMat, finite-difference Hessian to precondition DFT's relaxation (50 atoms): 20 s on 4 vCPUs (AMD EPYC).", "VASP, AM05 relaxation (50 atoms, 12 k-points, spin-polarised, 4 steps): 14 min on 32 vCPUs (AMD EPYC).", "VASP, AM05 single point with band energies (50 atoms, 48 k-points, bands at 103 k-points, spin-polarised): 30 min on 32 vCPUs (Intel Xeon).", "Together these used 49 vCPU-hours."]}}